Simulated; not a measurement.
{"formula": "Fe3O4", "space_group": "Imma", "property": "the thermal expansion, the Grüneisen parameter, and the volume and bulk modulus when warm", "method": {"name": "quasi-harmonic phonons, starting from the crystal as relaxed in r²SCAN+U (U = 2.5 eV on Fe)", "program": "The DFT code; the learned potential PET-OMat", "settings": {"functional": "PBEsol", "axes": false}, "run_in": "PBEsol", "by_quantity": ["bulk modulus: PBEsol, Reuss's bound at 300 K, on the crystal relaxed again in that", "Grüneisen parameter: PBEsol, quasi-harmonic to first order, at 300 K, on the crystal relaxed again in that", "heat capacity: PBEsol, quasi-harmonic to first order, at constant pressure, with the electrons' part, if any, at 300 K, on the crystal relaxed again in that", "linear thermal expansion: PBEsol, quasi-harmonic to first order, at 300 K, on the crystal relaxed again in that; a mean over directions", "mean linear thermal expansion: PBEsol, quasi-harmonic to first order, on the crystal relaxed again in that; a mean over directions"], "in_general": "Phonons at a few wavevectors are calculated with the crystal pulled and pushed, after relaxing it in the chosen functional. Grüneisen's relation gives the expansion, at the volume of 0 K. Further anharmonicity and magnetic disorder are left out. For 50 simple crystals at 300 K, PBEsol and r²SCAN were typically 5–10% off measurement, and one time in ten a quarter off (Adachi, 2009; Corruccini and Gniewek, 1961; others). The DFT code gives the forces and stresses. Our own scripts take the compliance and the phonons by finite differences, and sum over the modes. Learned potentials, on structures that they relaxed, usually guide the choice of wavevectors and swelling.", "caveats": ["Learned potentials only chose its wavevectors and screened its stability.", "This first-order formula was chosen here over the full quasi-harmonic one because it matched measured expansions better, and this crystal may have been among those compared."]}, "structure": {"cell": {"a": 5.914, "b": 5.979, "c": 8.506}, "sites": [["Fe", "4a", 0, 0, 0], ["Fe", "4c", 0.25, 0.25, 0.25], ["Fe", "4e", 0, 0.25, 0.6309], ["O", "8h", 0, 0.0041, 0.2382], ["O", "8i", 0.2358, 0.25, 0.9982]], "relaxed_in": "r²SCAN+U (U = 2.5 eV on Fe)", "starting_structure": "a measured one from the Crystallography Open Database"}, "values": {"mean_linear_thermal_expansion_at_300_K_by_PBEsol_in_10⁻⁶/K": 6.8, "mean_linear_thermal_expansion_from_300_to_1000_K_by_PBEsol_in_10⁻⁶/K": 8.3, "mean_Grüneisen_parameter_at_300_K_by_PBEsol": 1.07, "thermal_pressure_coefficient_at_300_K_by_PBEsol_in_MPa/K": 3.6, "Reuss_bulk_modulus_at_300_K_by_PBEsol_in_GPa": "175.7 (and 180.4 at 0 K without vibrations)", "heat_capacity_at_constant_pressure_at_300_K_by_PBEsol_in_J/(K·mol_of_atoms)": 20.7, "volume_at_300_K_with_vibrations_by_PBEsol_in_Å³_per_atom": "10.16 (and 10.06 without them)", "mean_linear_thermal_expansion_at_300_K_in_the_full_quasi-harmonic_approximation_by_PBEsol_in_10⁻⁶/K": 6.9, "share_of_the_positive_part_of_the_expansion_at_300_K_that_modes_with_a_negative_Grüneisen_parameter_cancel_by_PBEsol_in_%": 2}, "notes_on_the_results": {"notes": ["Thermal expansion, quasi-harmonic to first order, in the DFT code with PBEsol, after relaxing the crystal again in that method, to 10.06 Å³ per atom and space group Fd-3m. There it has lost its gap, so these are the phonons of another electronic state. Its largest moment there is 3.31 μB, where r²SCAN+U gave 3.95. The phonons are frozen waves at 2 special wavevectors, in supercells of up to 56 atoms, with the crystal pulled and pushed by up to 0.8%. As a check, a set that samples the zone more coarsely (one special wavevector, in a supercell of 28 atoms) gives a mean coefficient of 6.8 × 10⁻⁶/K and a mean Grüneisen parameter of 1.07. Both sets were chosen by the learned potential PET-OMat, which gives 9.0 × 10⁻⁶/K for the mean coefficient, on a structure that the potential relaxed and DFT didn't.", "Structure in PBEsol: {\"group\": \"Fd-3m\", \"origin\": 2, \"cell\": {\"a\": 8.258}, \"sites\": [[\"Fe\", \"8a\", 0.125, 0.125, 0.125], [\"Fe\", \"16d\", 0.5, 0.5, 0.5], [\"O\", \"32e\", 0.2545, 0.2545, 0.2545]]} Neighbours: Fe1 has 4 O at 1.85 Å [FeO₄ tetrahedron]. Fe2 has 6 O at 2.03 Å [FeO₆ octahedron]. O has 4 Fe (1 at 1.85 and 3 at 2.03 Å). The shortest Fe–Fe distance is 2.92 Å.", "At 300 K the mean linear coefficient is 6.8 × 10⁻⁶/K. The mean coefficient is 1.8 at 100 K, 5.1 at 200 K, 7.6 at 400 K, 8.1 at 500 K, 8.6 at 700 K, 8.9 at 1000 K and 9.0 at 1300 K, and averages 8.3 from 300 to 1000 K. The modes and the stiffness are kept as at 0 K, so a real crystal's coefficient usually rises further when hot.", "At 300 K the coefficient is the mean Grüneisen parameter, 1.07, times the heat capacity, 3.36 J/(K cm³), over three times the bulk modulus, 177.1 GPa by Reuss's bound, all at the volume that zero-point motion gives at 0 K. The first two multiply to the thermal pressure coefficient, by which the pressure rises at fixed volume: 3.60 MPa/K. The full quasi-harmonic approximation, which lets the crystal soften as it swells and here, as a simplification, takes each frequency as a straight line in the strain, gives 6.9 × 10⁻⁶/K, which is no surer.", "The lowest third of the modes, at 154 cm⁻¹ on average and with 85% of their kinetic energy on Fe, have a Grüneisen parameter of 0.52, and add 1.3 × 10⁻⁶/K to the mean coefficient. For the middle third (305 cm⁻¹, 65% on O) those are 1.44 and 3.1, and for the highest (493 cm⁻¹, 91% on O) 1.44 and 2.4. In the coarser set of wavevectors the parameters differ from these by up to 0.05, and the frequencies by up to 2%. The electrons add 0.1 × 10⁻⁶/K to the mean coefficient. Modes with a negative Grüneisen parameter cancel 2% of what the rest adds. In the coarser set that share is 5%.", "Zero-point motion changes the static crystal's volume by +0.73%, and warming to 300 K by a further +0.30%, which makes 10.16 Å³ per atom. That takes the bulk modulus from the static crystal's 180.4 GPa to 175.7. The heat capacity at 300 K is 20.5 J/(K·mol of atoms) at constant volume, and 20.7 at constant pressure. Of each, 0.3 is the electrons'.", "The calculated modes' frequencies follow, in cm⁻¹ at the volume of 0 K, with each one's Grüneisen parameter under an even pressure in brackets. At L, which stands for 50.0% of the zone: 92 (−0.62), 92 (−0.61), 2 × 108 (0.46), 137 (0.40), 2 × 139 (0.08), 2 × 161 (1.48), 161 (0.77), 170 (−0.05), 208 (0.80), 228 (0.82), 2 × 249 (1.59), 270 (0.82), 270 (0.83), 2 × 288 (1.15), 302 (1.31), 305 (1.27), 323 (2.05), 323 (1.46), 323 (1.47), 2 × 329 (2.08), 2 × 335 (1.51), 367 (1.09), 381 (1.08), 2 × 393 (0.75), 2 × 412 (1.10), 545 (1.56), 2 × 548 (2.14), 2 × 554 (2.22), 585 (1.72), 603 (1.61), 612 (1.69). At q = (1/2, 1/2, 0), which stands for 50.0% of the zone: 86 (0.11), 88 (−0.32), 120 (−0.12), 132 (0.21), 136 (0.51), 145 (0.72), 147 (0.72), 149 (0.18), 152 (1.13), 155 (0.26), 172 (0.81), 194 (0.91), 229 (0.99), 258 (1.14), 262 (1.19), 262 (1.41), 281 (1.33), 282 (1.16), 288 (1.19), 289 (1.05), 294 (1.44), 304 (1.35), 319 (1.70), 325 (1.89), 329 (2.00), 331 (1.62), 345 (1.70), 356 (1.57), 368 (1.17), 386 (0.92), 393 (0.76), 398 (0.71), 403 (1.15), 410 (1.10), 545 (2.11), 545 (1.87), 550 (2.13), 552 (2.23), 562 (1.94), 579 (1.75), 603 (1.53), 611 (1.77). Here q is in the reciprocal axes of the conventional cell.", "In DFT the crystal is stable at the wavevectors that were calculated, near the volume that zero-point motion gives it, and hasn't been tested elsewhere. The electrons are smeared by 0.25 eV, which can hide an instability that comes from states near the Fermi level. The crystal is stable throughout the zone in the learned potential PET-OMat, on a structure that the potential relaxed and DFT didn't. Left out are defects, melting and other changes of phase, and any anharmonicity beyond the modes' shift with strain. The spins keep their order at 0 K, so what its loss does to the volume, which makes Invar and other magnets shrink, is left out too."]}, "run_times": {"this_calculation": ["PBEsol single point, 13 runs (14 atoms, spin-polarised): from 27 s (72 k-points) to 8.7 min (7×7×7 k-mesh) on 4 vCPUs, summing to 79 min.", "PBEsol single point, 54 runs (spin-polarised): from 67 s (28 atoms, 108 k-points) to 9.9 min (56 atoms, 48 k-points) on 16 vCPUs, summing to 2.9 h.", "PBEsol relaxation, 2 runs (14 atoms, spin-polarised): 51 s (245 k-points, 12 steps) and 2.8 min (600 k-points, 4 steps) on 16 vCPUs (AMD EPYC).", "The learned potential PET-OMat, relaxation, and quasi-harmonic phonons in supercells (14-atom unit cell): 79 s on 4 vCPUs (AMD EPYC).", "Together these used 52 vCPU-hours."]}}